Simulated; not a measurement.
{"material": "amorphous La₀.₉Sn₀.₁O₁.₅₅ on GaN", "family": "amorphous insulators on GaN and silicon carbide", "design": {"channel": "GaN", "host": "La", "guest": "Sn", "share": 0.1, "nitrogen": 0}, "what": "one cell of amorphous La₀.₉Sn₀.₁O₁.₅₅", "formula": "La32Sn4O56", "method": "Quenched from the melt with the learned potential PET-MAD, which also gave the vibrations, and relaxed with its cell in r²SCAN (our DFT code). The gap with vibrations is from one snapshot, so its difference from the gap at rest is noisy. A gap is at Γ. It passes over one filled level for every 20 anions, and up to as many empty ones that are spread over fewer than ten atoms. The optical permittivity is from r²SCAN in VASP.", "check_against_measurements": {"summary": "Barriers for holes were compared with 18 photoemission values from three groups, mostly of simple oxides on GaN. A change of insulator within one group's values was 0.63 eV off, against 1.03 eV for predicting no change, but among the metal oxides alone it was hardly better than predicting no change. Barriers for electrons failed the same check (1.6 eV off, no better than no change), and oxynitrides, the interface's own dipole and the other properties are unchecked.", "properties": {"barrier for holes": {"bar": "missed, with an error in a change of 0.63 eV, where 0.5 was allowed and predicting no change gives 1.03", "least_change_taken_as_resolved": "0.65 eV"}}, "failed": {"barrier for electrons": "an error in a change of 1.63 eV, against a bar of 0.50 and 1.60 for predicting no change"}}, "known_limit": "Against 12 measured cases on GaN and SiC, ten of this method's conduction edges were within about 0.8 eV, as often high as low. MgO's was about 3 eV too low, and that of an oxide of Al and Ti 1.5 eV too high. So a change in the barrier for electrons between insulators was no better than predicting none.", "caveats": ["By our own rule, a cell is partly crystallised if its cations' strongest Bragg peak is over half a perfect crystal's. Glassy ones have 0.15 to 0.4 of it, and some lie between.", "The hybrid's gaps of these glasses can miss those of real films by about 2 eV either way. Silica's is 9.9 eV against a measured 8.9 (Afanas'ev and Stesmans, 2000), and MgO's barriers on GaN are 2.3 eV for holes and 0.1 for electrons, against a measured 1.2 and 2.8 (Supardan and colleagues, 2019)."], "quench_ps": 13.8, "partly_crystallised": false, "density_g_cm3": 5.937, "optical_permittivity_zz": 4.033, "gap_ev": {"r2scan": 3.361, "hse06": 4.334, "dielectric_dependent_pbe0": 5.053, "dielectric_dependent_pbe0_with_vibrations": 4.738}, "cations": {"La": {"anions_around": 6.219, "median_bond_angstrom": 2.457}, "Sn": {"anions_around": 5.0, "median_bond_angstrom": 2.037}}, "largest_force_left_ev_angstrom": 0.05, "structure_from_learned_potential": {"lattice_angstrom": [[11.722, 0.0, 0.0], [0.0, 11.722, 0.0], [0.0, 0.0, 11.722]], "sites_fractional": [["O", 0.3939, 0.958, 0.3434], ["O", 0.2936, 0.3517, 0.9879], ["Sn", 0.3781, 0.6605, 0.8892], ["La", 0.0727, 0.0412, 0.1598], ["O", 0.1895, 0.186, 0.2822], ["La", 0.2237, 0.6602, 0.5712], ["La", 0.9225, 0.4856, 0.568], ["La", 0.9545, 0.8152, 0.6039], ["O", 0.1796, 0.8951, 0.2434], ["O", 0.7421, 0.5511, 0.7972], ["O", 0.2569, 0.6575, 0.77], ["O", 0.4579, 0.2483, 0.4035], ["O", 0.9611, 0.7777, 0.8142], ["La", 0.2752, 0.3128, 0.428], ["La", 0.033, 0.2796, 0.8927], ["O", 0.0929, 0.7693, 0.4592], ["O", 0.3045, 0.8058, 0.9544], ["O", 0.6451, 0.3567, 0.9522], ["O", 0.3045, 0.837, 0.5492], ["La", 0.5161, 0.4839, 0.6157], ["La", 0.4926, 0.1047, 0.2652], ["O", 0.032, 0.4971, 0.226], ["O", 0.0394, 0.3398, 0.4777], ["Sn", 0.2522, 0.2641, 0.134], ["O", 0.9362, 0.3869, 0.7352], ["O", 0.7931, 0.9124, 0.6569], ["O", 0.4041, 0.5964, 0.0455], ["La", 0.0034, 0.3128, 0.2855], ["O", 0.8423, 0.1645, 0.9011], ["O", 0.7161, 0.405, 0.5785], ["La", 0.6453, 0.7773, 0.1775], ["O", 0.7619, 0.6912, 0.0215], ["O", 0.2874, 0.0078, 0.7967], ["O", 0.9506, 0.8892, 0.2073], ["O", 0.9099, 0.1438, 0.2204], ["La", 0.8958, 0.8387, 0.0123], ["La", 0.4764, 0.2598, 0.9506], ["O", 0.6778, 0.8396, 0.3699], ["O", 0.5642, 0.672, 0.5745], ["O", 0.885, 0.402, 0.9878], ["La", 0.2649, 0.4251, 0.7771], ["Sn", 0.6452, 0.0172, 0.0097], ["O", 0.8189, 0.6745, 0.5682], ["O", 0.0444, 0.6091, 0.6466], ["La", 0.9488, 0.5796, 0.8527], ["La", 0.0487, 0.7268, 0.2707], ["La", 0.8215, 0.9931, 0.3331], ["O", 0.6138, 0.1619, 0.097], ["O", 0.5517, 0.089, 0.8814], ["La", 0.3416, 0.8226, 0.1666], ["La", 0.8478, 0.541, 0.1453], ["La", 0.6974, 0.6406, 0.4172], ["O", 0.4801, 0.7281, 0.2876], ["La", 0.3415, 0.1405, 0.6771], ["La", 0.1417, 0.8821, 0.839], ["La", 0.444, 0.5417, 0.2444], ["O", 0.4323, 0.2948, 0.7453], ["O", 0.5345, 0.902, 0.6719], ["La", 0.455, 0.9192, 0.849], ["O", 0.0023, 0.0158, 0.7376], ["La", 0.7893, 0.2511, 0.0861], ["La", 0.7528, 0.3329, 0.7748], ["O", 0.8031, 0.3674, 0.2647], ["La", 0.6807, 0.7587, 0.7194], ["La", 0.6642, 0.3111, 0.4079], ["La", 0.4937, 0.8521, 0.4851], ["La", 0.6196, 0.5562, 0.9566], ["O", 0.2217, 0.1414, 0.5251], ["O", 0.7429, 0.9391, 0.8857], ["O", 0.5345, 0.7309, 0.8663], ["La", 0.1704, 0.5291, 0.0847], ["O", 0.5544, 0.4844, 0.409], ["O", 0.521, 0.9118, 0.0686], ["La", 0.1988, 0.9586, 0.4301], ["O", 0.1736, 0.2505, 0.7393], ["O", 0.7494, 0.9519, 0.1274], ["O", 0.4498, 0.5173, 0.8164], ["O", 0.1089, 0.4684, 0.8951], ["La", 0.0226, 0.1667, 0.5955], ["O", 0.283, 0.4, 0.2354], ["O", 0.0587, 0.9615, 0.986], ["O", 0.0874, 0.2567, 0.0853], ["O", 0.8188, 0.1708, 0.6628], ["O", 0.6737, 0.1239, 0.35], ["O", 0.3176, 0.4701, 0.5683], ["O", 0.2406, 0.6599, 0.2169], ["Sn", 0.8323, 0.0383, 0.7697], ["O", 0.6291, 0.5686, 0.1707], ["O", 0.0078, 0.6589, 0.0485], ["O", 0.995, 0.013, 0.4681], ["O", 0.3718, 0.1509, 0.1053], ["O", 0.8461, 0.6692, 0.2916]]}, "structure_after_r2scan": {"lattice_angstrom": [[11.944, 0.044, 0.274], [0.044, 11.815, 0.03], [0.274, 0.03, 11.534]], "sites_fractional": [["O", 0.3914, 0.9546, 0.3467], ["O", 0.3029, 0.358, 0.9875], ["Sn", 0.3837, 0.6632, 0.8881], ["La", 0.0719, 0.0418, 0.1627], ["O", 0.1852, 0.1903, 0.2811], ["La", 0.22, 0.6569, 0.577], ["La", 0.9225, 0.4853, 0.5677], ["La", 0.9573, 0.8193, 0.6065], ["O", 0.1794, 0.8981, 0.2411], ["O", 0.7559, 0.5481, 0.8002], ["O", 0.257, 0.6486, 0.7807], ["O", 0.4501, 0.2502, 0.4017], ["O", 0.9754, 0.7804, 0.8132], ["La", 0.2665, 0.3146, 0.428], ["La", 0.0282, 0.2767, 0.893], ["O", 0.0957, 0.7668, 0.4609], ["O", 0.3095, 0.8099, 0.95], ["O", 0.6406, 0.361, 0.953], ["O", 0.2961, 0.8356, 0.5626], ["La", 0.5113, 0.4806, 0.6144], ["La", 0.4879, 0.1041, 0.2669], ["O", 0.0304, 0.4972, 0.2256], ["O", 0.037, 0.3394, 0.4722], ["Sn", 0.2546, 0.2663, 0.1326], ["O", 0.9375, 0.3796, 0.732], ["O", 0.7957, 0.9164, 0.6542], ["O", 0.4031, 0.6049, 0.0494], ["La", 0.9994, 0.3132, 0.279], ["O", 0.838, 0.1616, 0.9024], ["O", 0.7151, 0.4061, 0.5783], ["La", 0.6422, 0.7766, 0.1782], ["O", 0.7675, 0.6916, 0.018], ["O", 0.2937, 0.0136, 0.7998], ["O", 0.9481, 0.8926, 0.2087], ["O", 0.9062, 0.1444, 0.2206], ["La", 0.8979, 0.8404, 0.0127], ["La", 0.4811, 0.2582, 0.9437], ["O", 0.6699, 0.834, 0.3711], ["O", 0.5666, 0.6686, 0.5766], ["O", 0.8825, 0.3923, 0.9969], ["La", 0.2678, 0.4264, 0.7857], ["Sn", 0.647, 0.0154, 0.0097], ["O", 0.8235, 0.6782, 0.5675], ["O", 0.0437, 0.6014, 0.6502], ["La", 0.956, 0.5816, 0.8511], ["La", 0.0458, 0.7307, 0.2711], ["La", 0.814, 0.991, 0.3348], ["O", 0.6102, 0.1597, 0.0952], ["O", 0.5624, 0.0867, 0.8778], ["La", 0.3408, 0.8168, 0.1652], ["La", 0.8508, 0.5423, 0.1428], ["La", 0.7029, 0.6343, 0.4212], ["O", 0.4719, 0.7235, 0.2902], ["La", 0.333, 0.1487, 0.6728], ["La", 0.15, 0.8854, 0.8378], ["La", 0.4472, 0.5387, 0.2471], ["O", 0.4339, 0.2971, 0.739], ["O", 0.5388, 0.8974, 0.6665], ["La", 0.4581, 0.9255, 0.8474], ["O", 0.0012, 0.0171, 0.7359], ["La", 0.7814, 0.2476, 0.0941], ["La", 0.7551, 0.3327, 0.7752], ["O", 0.7998, 0.3709, 0.2707], ["La", 0.6813, 0.7625, 0.713], ["La", 0.6596, 0.3078, 0.4108], ["La", 0.4869, 0.8423, 0.485], ["La", 0.6244, 0.5602, 0.9546], ["O", 0.2143, 0.1383, 0.5228], ["O", 0.7484, 0.9354, 0.887], ["O", 0.5363, 0.7351, 0.8652], ["La", 0.1736, 0.5309, 0.0861], ["O", 0.5578, 0.4831, 0.4073], ["O", 0.5216, 0.9118, 0.0699], ["La", 0.1992, 0.9544, 0.4323], ["O", 0.1761, 0.256, 0.7404], ["O", 0.7445, 0.9507, 0.1309], ["O", 0.4554, 0.5214, 0.8153], ["O", 0.1051, 0.4616, 0.8994], ["La", 0.0184, 0.1652, 0.589], ["O", 0.2824, 0.402, 0.2342], ["O", 0.0604, 0.9626, 0.9862], ["O", 0.0961, 0.254, 0.0814], ["O", 0.818, 0.1698, 0.6598], ["O", 0.6678, 0.1241, 0.3456], ["O", 0.3159, 0.4737, 0.5645], ["O", 0.2317, 0.6617, 0.2188], ["Sn", 0.8322, 0.0395, 0.7693], ["O", 0.6279, 0.5684, 0.167], ["O", 0.0099, 0.6613, 0.0482], ["O", 0.994, 0.0115, 0.4635], ["O", 0.3768, 0.1577, 0.1045], ["O", 0.8459, 0.6713, 0.2877]]}, "run_times": ["r²SCAN and HSE06 on the channel's crystal in our DFT code (4 atoms): 11 s on 16 vCPUs (Intel Xeon).", "melt, quench and vibrations of the glass with PET-MAD, 6 runs (92 atoms): 1,355 to 1,589 s each on 4 vCPUs (AMD EPYC).", "r²SCAN relaxation of the glass in our DFT code, 6 runs (92 atoms): 239 to 1,456 s each on 16 vCPUs (Intel Xeon).", "levels of the glass in our DFT code, once with HSE06 and twice with dielectric-dependent PBE0, 6 runs (92 atoms): 382 to 1,175 s each on 16 vCPUs (Intel Xeon).", "melt and quench of the insulator on the channel with PET-MAD, 10 runs (274 atoms): 1,127 to 1,970 s each on 16 vCPUs (AMD EPYC).", "r²SCAN relaxation of the stack in our DFT code, 10 runs (364 atoms): 390 to 1,751 s each on 16 vCPUs (Intel Xeon)."]}